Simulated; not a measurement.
{"formula": "LiTl3F6", "space_group": "Fm-3m", "property": "refractive index and optical absorption", "method": {"name": "r²SCAN by independent particles, moved to HSE06's gap, without excitons, local fields, phonons or spin–orbit coupling", "program": "dft", "known_error": "In our tests on 54 crystals with direct gaps over 1.2 eV, it missed the refractive index measured below the gap by 3% on average, while Abbe numbers were about a quarter too high, and absorption near the edge was often only half the measured."}, "notes": ["If p, d or f levels of Tl form a band edge, spin–orbit coupling mixes them, which can brighten a weak or forbidden transition, though not one that parity forbids.", "The onsets rest on HSE06's gap, which is too narrow in such halides, and leave out excitons, which lower a real edge and so take back part of that error. In our tests on five, that gap lay from 1.5 eV under the measured edge of absorption to 0.3 above it.", "The remaining notes are on the crystal's structure and ground state.", "The gap of a halide in r²SCAN is typically 25 to 35% too narrow, by our tests."], "structure": {"cell": {"a": 8.49}, "sites": [["Li", "4a", 0, 0, 0], ["Tl", "4b", 0.5, 0.5, 0.5], ["Tl", "8c", 0.25, 0.25, 0.25], ["F", "24e", 0.244, 0, 0]], "relaxed_in": "r²SCAN", "starting_structure": "a calculated one from the Open Quantum Materials Database"}, "values": {"refractive_index_at_long_wavelengths": 1.82, "electronic_permittivity": 3.29, "refractive_index_at_589_nm": 1.86, "abbe_number": 27, "onset_of_direct_absorption_at_1_per_μm_eV": 4.31, "onset_above_band_gap_eV": 0.01, "onset_of_direct_absorption_at_10_per_μm_eV": 4.36, "direct_absorption_at_589_nm_per_μm": 0, "efficiency_of_an_ideal_solar_cell_0.5_μm_thick_by_direct_absorption_percent": 0.0}, "ground_state": {"method": "r²SCAN", "program": "dft", "energy_above_hull_meV_per_atom": 10, "magnetic_order": "none"}, "notes_on_the_results": {"notes": ["Every transition is moved up by 0.78 eV, which makes the least direct gap 4.31 eV, as in HSE06. That is also its band gap.", "The transition across r²SCAN's least direct gap, at X, is forbidden or nearly so: its Kane energy 2|p|²/m is under 0.01 eV. The first transition at that point whose mean Kane energy is 1 eV or more lies 0.03 eV higher. But absorption is strong just above that gap, so the transition across the least direct gap doesn't describe the edge.", "Up to 11 eV, the mean ε₂, smoothed by 0.1 eV, has peaks of 2.0 at 4.5 eV, 4.0 at 6.4 eV, 5.9 at 7.7 eV and 6.6 at 9.1 eV.", "The remaining notes are on the crystal's structure and ground state.", "The crystal's relaxation began in space group I4/m with 10 atoms in the primitive cell, and ended within 0.03 Å of the higher symmetry of space group Fm-3m."]}, "run_times": {"this_property": ["HSE06 single point with band energies (10 atoms, 3×3×3 k-mesh, bands at 7 k-points): 16 s on 16 vCPUs (Intel Xeon).", "r²SCAN single point with independent-particle optics (10 atoms, 5×5×5 k-mesh, 75 bands, k·p interpolation between the k-points): 33 s on 4 vCPUs (Intel Xeon).", "r²SCAN single point with independent-particle optics (10 atoms, 5×5×5 k-mesh, 1 k-point for the optics, 19 empty bands): 13 s on 4 vCPUs (Intel Xeon).", "Together these used 7.3 vCPU-minutes."]}}